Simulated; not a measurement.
{"formula": "Cs3KCd2F9", "space_group": "P-3m1", "property": "relaxed structure and formation energy", "method": {"name": "r²SCAN", "program": "dft", "known_error": "On oxides and halides in our tests, it missed measured formation enthalpies by 0.07 eV per atom and volumes by 1% on average. Its competing phases and elements may have used any of our builds. Put on one zero, their energies agreed within 0.13 meV per atom in nine of ten, but about one magnetic run in fifty ended in another state."}, "notes": ["A learned potential took the relaxation's first steps, and DFT finished it. No distortion of lower symmetry was looked for, except any that an order of spins or orbitals brings, so the crystal may be unstable against one.", "The hull is built from a list of measured and predicted phases of these elements, in the same method. Most of those were relaxed by a learned potential and then loosely by DFT, which in a few left the potential's cell as it was.", "The states at the Fermi level are averaged over about 0.1 eV.", "A label such as Cs1 counts that element's sites, in the structure's order.", "The formation energy is relative to bcc Cs, bcc K, hcp Cd and F₂ molecules.", "Our list of phases has no other structure of this formula, so none was compared.", "Without a U, r²SCAN can turn an insulating oxide or halide with moments into a metal.", "r²SCAN can give a metal moments that are too large, or that the real one lacks, and can choose the wrong order."], "caution": "Some of these results are doubtful; see the notes after them.", "structure": {"cell": {"a": 6.453, "c": 7.984}, "sites": [["Cs", "1a", 0, 0, 0], ["Cs", "2d", "1/3", "2/3", 0.3462], ["K", "1b", 0, 0, 0.5], ["Cd", "2d", "1/3", "2/3", 0.8486], ["F", "3e", 0.5, 0, 0], ["F", "6i", 0.1777, 0.8223, 0.6926]], "relaxed_in": "r²SCAN", "before_relaxation": {"source": "a calculated one from the Alexandria database", "space_group": "P-3m1", "cell": {"a": 6.584, "c": 8.133}, "sites": [["Cs", "1a", 0, 0, 0], ["Cs", "2d", "1/3", "2/3", 0.3451], ["K", "1b", 0, 0, 0.5], ["Cd", "2d", "1/3", "2/3", 0.8471], ["F", "3e", 0.5, 0, 0], ["F", "6i", 0.1776, 0.8224, 0.6916]]}}, "values": {"formation_energy_eV_per_atom": -2.619, "energy_above_hull_meV_per_atom": 2, "cohesive_energy_eV_per_atom": 3.48, "band_gap_eV": 0.0, "states_at_fermi_level_per_eV_per_atom": 0.27, "unenhanced_sommerfeld_coefficient_mJ_per_K2_per_mol_of_atoms": 0.64, "density_g_per_cm3": 4.81, "volume_Å3_per_atom": 19.2, "magnetic_order": "ferromagnetic", "kind_of_order_is_decided_in_this_method": false, "net_moment_μB_per_formula_unit": 1.0, "dimensions_of_bonding": 3, "is_polar": false, "nearest_neighbours_Å": {"Cd–F": 2.14, "K–F": 2.51, "Cs–F": 3.16}, "neighbours": {"Cs1": "12 F (6 at 3.16 and 6 at 3.23 Å) [CsF₁₂ cuboctahedron]", "Cs2": "12 F (6 at 3.24, 3 at 3.27 and 3 at 3.33 Å) [CsF₁₂ cuboctahedron]", "K": "6 F at 2.51 Å [KF₆ octahedron, angles 86 to 94°]", "Cd": "6 F (3 at 2.14 and 3 at 2.22 Å) [CdF₆ octahedron]", "F1": "2 Cd at 2.22 Å (180° apart) and 4 Cs (2 at 3.23 and 2 at 3.33 Å)", "F2": "1 Cd at 2.14 Å, 1 K at 2.51 Å and 4 Cs (1 at 3.16, 2 at 3.24 and 1 at 3.27 Å)"}, "shortest_distances_of_other_pairs_Å": {"Cs–Cd": 3.92, "Cs–K": 3.92}, "lowest_mixture_of_other_formulas": [{"formula": "Cs4KCd3F12", "space_group": "Im-3m", "share_of_atoms": 0.667, "formation_energy_eV_per_atom": -2.648, "structure_is_from": "Alexandria"}, {"formula": "Cs2KCdF6", "space_group": "I4/m", "share_of_atoms": 0.333, "formation_energy_eV_per_atom": -2.566, "structure_is_from": "Alexandria"}], "energy_above_that_mixture_meV_per_atom": 2}, "notes_on_the_results": {"notes": ["Through its 6 F, Cd shares corners with 3 Cd (Cd–F–Cd 180°). That count leaves out Cs and K.", "The relaxed crystal is itself among the listed phases, one from Alexandria.", "The magnetic order is undecided, since a rougher run with opposed spins, which are slight within the atomic spheres, ended near or below parallel spins and wasn't followed up.", "Its Fermi level lies about 0.2 eV below a gap of about 5.1 eV, with 1 hole between them for every 15 atoms."]}, "run_times": {"relaxation_and_ground_state": ["The learned potential PET-MAD, first guess at the structure, which DFT may not use (15 atoms): 15 s on 4 vCPUs (Intel Xeon).", "r²SCAN single point, 6 runs (15 atoms): from 9 s (5×5×5 k-mesh, light settings) to 28 s (5×5×5 k-mesh, spin-polarised, light settings) on 4 vCPUs (AMD EPYC), summing to 95 s.", "r²SCAN single point, 7 runs: from 9 s (15 atoms, 448 k-points) to 19 s (30 atoms, 72 k-points, spin-polarised, light settings) on 16 vCPUs (AMD EPYC), summing to 86 s.", "r²SCAN relaxation (15 atoms, 144 k-points, spin-polarised, 7 steps): 18 s on 16 vCPUs (AMD EPYC).", "r²SCAN single point with band energies, 2 runs (15 atoms, 448 k-points, spin-polarised): 19 s (bands at 38 k-points) and 29 s (bands at 125 k-points) on 16 vCPUs (AMD EPYC).", "Together these used 48 vCPU-minutes."]}}